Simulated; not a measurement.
{"material": "amorphous SiO₂/largely crystalline HfO₂ with an oxide layer of 75% Eu and 25% Pr", "family": "dipole layers between amorphous silica and largely crystalline hafnia", "design": {"dopant": "Eu", "codopant": "Pr", "share": 25}, "added_cations_1e14_per_cm2": {"Eu": 5.44, "Pr": 1.81}, "method": "Learned potentials made this structure. NEP89 quenched the two films, and PET-MAD relaxed them, and then, with every mass set to 25 u, melted the middle of the stack at 5000 K, held it at 3200 K for 4.5 ps, cooled it to 1400 K in 9 ps and then to 100 K, and relaxed it. r²SCAN in VASP at 420 eV (PAW, Γ point, dipole correction) then relaxed it for up to 12 steps, towards 0.12 eV/Å. Atoms tagged 0 stayed where the potentials put them, and those tagged 2 moved as one body. A threshold shift is the vacuum step of a blank, which is the same stack with a layer of HfO₂, less this stack's. The learned potential is poor for open 4f shells, so it melted Y in place of Eu, and only the DFT relaxation tells the two apart. There Eu is trivalent, with its 4f electrons held in the core, so their levels are left out of the gap. The learned potential is poor for open 4f shells, so it melted La in place of Pr, and only the DFT relaxation tells the two apart. There Pr is trivalent, with its 4f electrons held in the core, so their levels are left out of the gap. Our DFT code has no PAW file of Eu, Gd or Yb with 4f in the core, so VASP calculated these cells. The undoped ones are our DFT code's.", "check_against_measurements": "This method missed its check: for six elements, differences between mean shifts were 0.32 V off, where 0.25 was allowed and predicting no change gives 0.44. That supports a large change's direction, and not its size. The other quantities are unchecked. No measured shift was compared for Eu. No measured shift was compared for Pr.", "limits": "There is no silicon channel, gate metal or fixed charge, and the layer was put at the interface by hand. The potentials have no explicit long-range electrostatics. PET-MAD's energies favour large dipoles more than r²SCAN's do, so it probably exaggerates differences between layers. The slab's free faces can set its gap. The melt's height is fixed by an assumed volume for each oxide, which the added thickness mostly repeats.", "note": "This is one small glass. Its step scatters from glass to glass by 0.6 to 1.2 V, depending on the layer, so only the mean of many is a prediction. A state's shares are of its weight inside VASP's PAW spheres, and another division would give other shares.", "caution": "Some of these results are doubtful; see the notes after them.", "zero_of_the_shifts": "The blank only adds HfO₂ to HfO₂, which should shift nothing, yet its vacuum step lies 0.26 ± 0.05 V from that of the stack with no layer, for an unknown cause. So the zero of these shifts is unsure by about that much, and those from the blank were mostly more negative than the measured ones.", "threshold_shift_of_all_cells_V": {"mean": -0.383, "standard_error": 0.066, "cells": 128, "mean_from_the_stack_with_no_layer": -0.118}, "r2SCAN": {"vacuum_step_hafnia_less_silica_eV": -1.919, "slab_gap_eV": 3.714, "highest_filled_state_shares": {"O": 0.94, "Si": 0.0, "Hf": 0.0, "Pr": 0.01, "Eu": 0.05}, "lowest_empty_state_shares": {"O": 0.15, "Si": 0.0, "Hf": 0.84, "Pr": 0.0, "Eu": 0.01}, "threshold_shift_V": 0.531, "largest_force_left_eV_per_angstrom": 0.132, "dopants": {"Eu": {"effective_coordination_number": 5.03, "oxygen_bond_angstrom": 2.294, "share_of_its_oxygens_on_Si": 0.52, "share_of_its_oxygens_on_Hf": 0.48}, "Pr": {"effective_coordination_number": 6.12, "oxygen_bond_angstrom": 2.476, "share_of_its_oxygens_on_Si": 0.5, "share_of_its_oxygens_on_Hf": 0.57}}, "Si_O_Si_bridges": 40, "oxygens_on_one_Si": 16, "O_O_bonds": 0}, "structure_from_the_learned_potentials": {"cell_angstrom": [10.5, 10.5, 29.0], "elements": "O O O Si O O Si Si O O O O O O Si O O Si Si O O O Si O O Si Si Si Si O O O Si Si O O O O O O O O O Si O Si O O O O O O Si Si Si O Si O Si O Si O O Si O Si Si O O O O O O O Hf O O O Hf O O O Hf O O O O Hf Hf Hf O Hf Hf Hf O Hf Hf O Hf O Hf Hf O O O Hf Hf O O O O O Hf O O O Hf O O O Hf Hf O Hf O Hf Hf O O O O O O O O O Hf O O O O O O O O O Pr O Eu Eu O Pr Eu O O Eu O O O O Eu O Eu O", "tags": "00101011101100111000011000001111010101111000110011001100011111110000110021212221121112122211212111211121221221111212221222212111111222112222121211111111111111111111", "positions_angstrom": [[1.993, 1.491, 8.667], [4.124, 2.274, 7.27], [5.759, 9.083, 14.493], [9.264, 4.665, 5.746], [9.05, 9.818, 10.328], [5.684, 2.677, 5.239], [5.535, 10.485, 9.172], [4.369, 2.605, 10.632], [7.033, 0.705, 9.572], [8.797, 4.752, 7.301], [8.886, 8.586, 14.645], [10.043, 8.856, 12.4], [2.145, 7.383, 7.73], [10.11, 0.345, 8.423], [6.393, 4.959, 10.472], [0.905, 0.256, 11.297], [3.555, 3.47, 9.512], [0.971, 0.713, 7.66], [4.201, 2.12, 5.664], [4.209, 0.537, 5.302], [8.827, 8.846, 5.756], [3.466, 2.51, 11.946], [8.526, 0.101, 9.046], [0.707, 1.694, 6.377], [6.186, 9.282, 5.735], [2.077, 8.446, 6.498], [9.853, 7.606, 6.066], [4.667, 9.713, 6.123], [2.131, 3.884, 15.803], [3.93, 7.03, 14.394], [7.876, 4.919, 11.269], [8.702, 3.185, 9.531], [0.854, 7.152, 8.695], [8.928, 3.62, 11.088], [7.365, 2.613, 7.37], [6.685, 4.725, 8.896], [4.688, 10.034, 7.712], [4.859, 8.194, 12.24], [2.311, 5.197, 11.779], [0.726, 8.356, 9.879], [1.398, 5.129, 16.541], [10.065, 7.369, 7.692], [2.804, 2.816, 5.092], [7.881, 3.848, 8.287], [4.659, 1.148, 9.96], [7.75, 1.765, 13.432], [1.689, 9.894, 7.102], [1.978, 3.761, 7.368], [5.565, 3.678, 11.075], [5.499, 9.017, 9.868], [3.549, 8.567, 5.822], [7.71, 10.076, 7.759], [5.294, 7.702, 13.748], [0.831, 5.361, 11.196], [2.926, 2.761, 8.237], [8.186, 3.61, 5.073], [1.425, 3.113, 5.983], [5.576, 6.325, 10.623], [9.533, 9.742, 13.692], [0.262, 0.158, 14.244], [5.889, 7.929, 11.005], [8.496, 2.516, 12.164], [6.155, 1.79, 13.458], [0.043, 9.456, 10.903], [9.304, 6.249, 5.329], [7.235, 2.443, 5.747], [7.643, 9.903, 6.148], [7.726, 0.898, 5.457], [0.057, 3.807, 11.258], [0.847, 5.791, 9.579], [0.268, 4.088, 5.412], [0.856, 7.983, 5.514], [8.274, 4.758, 23.875], [9.494, 8.426, 20.189], [1.73, 3.005, 23.499], [8.334, 2.412, 14.809], [8.272, 1.258, 23.87], [0.258, 10.006, 22.113], [9.645, 8.255, 22.4], [1.924, 1.094, 19.46], [2.786, 1.253, 14.206], [0.256, 3.007, 22.111], [5.365, 7.604, 18.821], [8.397, 10.009, 17.957], [6.989, 8.261, 19.823], [2.981, 10.013, 21.915], [3.146, 9.883, 16.048], [1.731, 10.006, 23.501], [1.731, 6.504, 23.494], [6.981, 6.505, 23.502], [9.046, 5.13, 15.635], [3.126, 2.905, 19.847], [4.397, 8.258, 22.397], [3.165, 9.953, 19.792], [3.025, 8.258, 23.867], [7.987, 9.977, 19.848], [7.995, 3.626, 16.285], [4.804, 9.902, 18.636], [6.977, 3.005, 23.499], [0.869, 7.882, 16.334], [8.171, 2.954, 19.694], [10.271, 6.26, 16.691], [0.582, 1.257, 23.927], [6.076, 0.712, 16.493], [3.025, 4.755, 23.865], [9.644, 1.256, 22.399], [0.477, 2.068, 18.413], [5.834, 8.26, 23.927], [5.507, 3.005, 22.109], [4.311, 1.269, 20.31], [6.519, 5.903, 18.781], [1.435, 3.714, 19.205], [1.63, 0.538, 15.66], [2.983, 6.507, 21.911], [6.438, 6.576, 13.701], [5.509, 6.508, 22.112], [4.392, 1.255, 22.399], [0.584, 4.759, 23.925], [8.618, 7.407, 17.497], [8.232, 10.006, 21.916], [6.98, 10.006, 23.499], [9.643, 4.756, 22.4], [8.275, 8.256, 23.873], [5.565, 1.271, 18.32], [0.584, 8.253, 23.926], [5.114, 4.587, 17.573], [8.428, 6.643, 19.473], [8.308, 0.239, 13.345], [4.029, 4.659, 20.23], [8.927, 4.76, 20.213], [6.942, 1.204, 19.825], [8.231, 6.506, 21.917], [0.259, 6.505, 22.105], [5.832, 4.756, 23.924], [6.281, 4.534, 16.04], [3.725, 4.22, 15.93], [4.396, 4.756, 22.395], [5.831, 1.255, 23.926], [2.978, 3.002, 21.912], [3.023, 1.258, 23.875], [6.729, 3.191, 18.217], [8.229, 3.01, 21.915], [4.082, 8.119, 20.336], [5.511, 10.007, 22.106], [4.206, 2.77, 18.103], [1.845, 3.783, 14.204], [2.14, 6.234, 19.673], [10.456, 6.374, 18.717], [3.19, 7.733, 16.292], [7.276, 9.026, 16.244], [5.496, 8.012, 16.925], [3.849, 4.727, 13.294], [10.455, 8.916, 18.109], [0.415, 0.379, 17.301], [9.258, 3.08, 17.914], [4.839, 0.544, 14.657], [7.422, 7.96, 11.397], [1.979, 8.626, 18.89], [3.871, 6.278, 18.001], [10.307, 6.194, 12.071], [1.486, 1.929, 12.552], [1.6, 2.485, 16.552], [8.504, 6.969, 12.876], [9.562, 1.428, 20.054]]}, "structure_after_r2SCAN": {"cell_angstrom": [10.5, 10.5, 29.0], "elements": "O O O Si O O Si Si O O O O O O Si O O Si Si O O O Si O O Si Si Si Si O O O Si Si O O O O O O O O O Si O Si O O O O O O Si Si Si O Si O Si O Si O O Si O Si Si O O O O O O O Hf O O O Hf O O O Hf O O O O Hf Hf Hf O Hf Hf Hf O Hf Hf O Hf O Hf Hf O O O Hf Hf O O O O O Hf O O O Hf O O O Hf Hf O Hf O Hf Hf O O O O O O O O O Hf O O O O O O O O O Pr O Eu Eu O Pr Eu O O Eu O O O O Eu O Eu O", "tags": "00101011101100111000011000001111010101111000110011001100011111110000110021212221121112122211212111211121221221111212221222212111111222112222121211111111111111111111", "positions_angstrom": [[1.993, 1.491, 8.667], [4.124, 2.274, 7.27], [5.627, 8.757, 14.408], [9.264, 4.665, 5.746], [9.022, 9.678, 10.26], [5.684, 2.677, 5.239], [5.57, 10.496, 9.147], [4.369, 2.582, 10.633], [7.073, 0.719, 9.575], [8.797, 4.752, 7.301], [8.728, 8.42, 14.535], [10.018, 8.706, 12.344], [2.145, 7.383, 7.73], [10.11, 0.345, 8.423], [6.358, 4.948, 10.455], [0.811, 0.192, 11.276], [3.546, 3.453, 9.528], [0.971, 0.713, 7.66], [4.201, 2.12, 5.664], [4.209, 0.537, 5.302], [8.827, 8.846, 5.756], [3.494, 2.404, 11.958], [8.542, 0.073, 9.038], [0.707, 1.694, 6.377], [6.186, 9.282, 5.735], [2.077, 8.446, 6.498], [9.853, 7.606, 6.066], [4.667, 9.713, 6.123], [2.055, 3.658, 15.769], [3.71, 6.805, 14.226], [7.848, 4.856, 11.246], [8.707, 3.156, 9.505], [0.854, 7.152, 8.695], [8.912, 3.561, 11.061], [7.365, 2.613, 7.37], [6.653, 4.667, 8.894], [4.688, 10.034, 7.712], [4.709, 8.116, 12.126], [2.305, 5.03, 11.759], [0.752, 8.325, 9.868], [1.386, 4.917, 16.566], [10.065, 7.369, 7.692], [2.804, 2.816, 5.092], [7.881, 3.848, 8.287], [4.697, 1.156, 9.933], [7.688, 1.583, 13.295], [1.689, 9.894, 7.102], [1.978, 3.761, 7.368], [5.507, 3.71, 11.114], [5.545, 9.037, 9.848], [3.549, 8.567, 5.822], [7.71, 10.076, 7.759], [5.08, 7.457, 13.587], [0.844, 5.287, 11.171], [2.926, 2.761, 8.237], [8.186, 3.61, 5.073], [1.425, 3.113, 5.983], [5.599, 6.346, 10.481], [9.416, 9.568, 13.594], [0.095, -0.029, 14.244], [5.846, 7.915, 10.965], [8.486, 2.453, 12.14], [6.091, 1.626, 13.282], [0.003, 9.362, 10.884], [9.304, 6.249, 5.329], [7.235, 2.443, 5.747], [7.643, 9.903, 6.148], [7.726, 0.898, 5.457], [0.037, 3.742, 11.211], [0.851, 5.777, 9.573], [0.268, 4.088, 5.412], [0.856, 7.983, 5.514], [8.141, 4.386, 23.741], [9.338, 8.081, 20.092], [1.597, 2.633, 23.365], [8.236, 2.106, 14.742], [8.139, 0.887, 23.736], [0.126, 9.634, 21.979], [9.512, 7.884, 22.266], [1.839, 0.733, 19.34], [2.664, 1.086, 14.138], [0.124, 2.636, 21.978], [5.24, 7.209, 18.705], [8.255, 9.719, 17.895], [6.85, 7.868, 19.715], [2.848, 9.641, 21.782], [2.956, 9.596, 15.914], [1.598, 9.634, 23.367], [1.598, 6.133, 23.36], [6.848, 6.134, 23.368], [8.966, 4.78, 15.57], [3.037, 2.538, 19.729], [4.264, 7.886, 22.263], [3.094, 9.59, 19.651], [2.892, 7.886, 23.733], [7.8, 9.582, 19.759], [7.905, 3.286, 16.221], [4.751, 9.553, 18.532], [6.845, 2.633, 23.365], [0.633, 7.535, 16.21], [8.066, 2.578, 19.583], [10.147, 5.901, 16.661], [0.449, 0.885, 23.793], [5.941, 0.425, 16.368], [2.892, 4.383, 23.731], [9.512, 0.884, 22.266], [0.381, 1.756, 18.338], [5.701, 7.888, 23.793], [5.374, 2.633, 21.975], [4.206, 0.9, 20.185], [6.424, 5.533, 18.671], [1.362, 3.389, 19.128], [1.516, 0.336, 15.555], [2.85, 6.136, 21.777], [6.099, 6.205, 13.44], [5.376, 6.136, 21.979], [4.259, 0.883, 22.265], [0.451, 4.387, 23.791], [8.502, 7.042, 17.429], [8.1, 9.634, 21.782], [6.847, 9.634, 23.365], [9.51, 4.385, 22.266], [8.142, 7.884, 23.739], [5.471, 0.941, 18.206], [0.451, 7.882, 23.792], [5.05, 4.24, 17.471], [8.312, 6.275, 19.385], [8.232, 0.067, 13.129], [3.931, 4.278, 20.134], [8.785, 4.385, 20.107], [6.836, 0.854, 19.714], [8.098, 6.134, 21.783], [0.126, 6.134, 21.971], [5.7, 4.384, 23.79], [6.224, 4.228, 15.945], [3.666, 3.95, 15.852], [4.263, 4.384, 22.261], [5.698, 0.884, 23.792], [2.845, 2.63, 21.778], [2.891, 0.886, 23.741], [6.638, 2.831, 18.093], [8.096, 2.638, 21.781], [3.976, 7.772, 20.222], [5.378, 9.635, 21.972], [4.12, 2.43, 17.997], [1.739, 3.633, 14.186], [2.053, 5.836, 19.532], [10.334, 6.016, 18.678], [2.971, 7.402, 16.211], [7.127, 8.742, 16.173], [5.346, 7.618, 16.826], [3.874, 4.516, 13.304], [10.348, 8.628, 18.009], [0.303, 0.134, 17.196], [9.17, 2.755, 17.831], [4.737, 0.308, 14.433], [7.335, 7.946, 11.513], [1.967, 8.251, 18.681], [3.785, 5.886, 17.947], [10.299, 6.084, 12.064], [1.4, 1.936, 12.453], [1.509, 2.258, 16.501], [8.404, 6.726, 12.872], [9.473, 1.097, 19.951]]}, "notes_on_the_results": {"known_limit": "Where our DFT code holds a lanthanide's 4f shell in the core, it uses pslibrary's PAW files with an added f projector. That projector was set by agreement with VASP, so a repeat in VASP isn't wholly independent. "}, "run_times": ["melt and quench of 2 cells with the learned potential PET-MAD, 64 runs (164 atoms): 2,054 to 5,279 s each on 4 vCPUs (AMD EPYC, Intel Xeon).", "r²SCAN relaxation in VASP, 128 runs (164 atoms): 1,186 to 5,922 s each on 16 vCPUs (AMD EPYC, Intel Xeon).", "HSE06 single point in VASP, 4 runs (164 atoms): 1,214 to 2,394 s each on 16 vCPUs (AMD EPYC)."]}